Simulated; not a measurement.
{"formula": "Na4(AsO4)(OH)", "space_group": "Pnma", "property": "orbital make-up of the electronic states", "method": {"name": "r²SCAN, with Löwdin's projections of the states", "program": "our DFT code", "known_error": "In our tests on 61 crystals, our DFT code and VASP agreed within 0.05 eV on a centre and 1 point on a share nine times in ten, but another choice of orbitals often changes a share by 10 to 60% of itself, and typically moves a centre by 0.1 eV, or by 0.3 for an early metal's d and 0.7 for a metal's p."}, "notes": ["Our DFT code projects the states on free atoms' orbitals, made orthogonal by Löwdin's method, and our own script averages over energy, so counts and shares are approximate.", "A shell's centre is the mean energy of the middle 80% of its filled states, over all its element's atoms, and its marks are the means around their 10% and 90% points. Its count includes its share of the bonds, so a formally empty shell has one too.", "What a shell has below the lowest energy that is counted, as in the 2s bands of N, O and F, is left out, so its count can be short.", "Energies are from the valence-band top, and states are counted down to −12 eV, or −17 for As 4s. A shell may have gaps between its marks, so its centre is a mean and needn't be a level. Weight in a distant band can pull a mark far out, and the centre too.", "The shares of the highest filled and the lowest empty state are means over any states that are degenerate with them. Those within 0.3 eV can differ, since a flatter band nearby can outweigh that state.", "The remaining notes are on the crystal's structure and ground state.", "The gap in r²SCAN is typically 20 to 30% too narrow, by our tests."], "caution": "Some of these results are doubtful; see the notes after them.", "structure": {"cell": {"a": 8.899, "b": 7.38, "c": 8.23}, "sites": [["Na", "4a", 0, 0, 0], ["Na", "4c", 0.1285, 0.25, 0.2609], ["Na", "8d", 0.1281, 0.5147, 0.6526], ["H", "4c", 0.3353, 0.25, 0.4518], ["As", "4c", 0.3618, 0.25, 0.8516], ["O", "4c", 0.0155, 0.25, 0.5233], ["O", "4c", 0.2073, 0.25, 0.9715], ["O", "4c", 0.3838, 0.25, 0.3472], ["O", "8d", 0.1297, 0.5622, 0.2349]], "relaxed_in": "r²SCAN", "starting_structure": "a calculated one from the Materials Project"}, "values": {"filled_shells": {"H 1s": {"electrons_per_atom": 0.3, "centre_eV": -4.17, "lower_mark_eV": -4.3, "upper_mark_eV": -3.8}, "As 4s": {"electrons_per_atom": 0.5, "centre_eV": -7.37, "lower_mark_eV": -7.5, "upper_mark_eV": -7.3}, "As 4p": {"electrons_per_atom": 1.2, "centre_eV": -3.88, "lower_mark_eV": -4.2, "upper_mark_eV": -3.2}, "O 2p": {"electrons_per_atom": 5.1, "centre_eV": -1.51, "lower_mark_eV": -4.3, "upper_mark_eV": -0.1}}, "shares_within_0.3_eV_of_the_valence_band_top_percent": {"O 2p": 98, "the rest": 2}, "shares_within_0.3_eV_of_the_conduction_band_bottom_percent": {"O 2p": 10, "As 4s": 6, "H 1s": 2, "the rest": 81}, "shares_of_the_highest_filled_state_percent": {"O 2p": 98, "the rest": 2}, "shares_of_the_lowest_empty_state_percent": {"O 2p": 8, "As 4s": 6, "H 1s": 2, "the rest": 85}}, "ground_state": {"method": "r²SCAN", "program": "our DFT code", "energy_above_hull_meV_per_atom": 0, "magnetic_order": "none"}, "notes_on_the_results": {"notes": ["The rest of the states lies in shells that aren't named, such as most elements' outer s, or in no orbital, as between the atoms. At the conduction-band bottom it is so large that the named shells are a poor description. Most metals' empty p shells aren't projected on, so their neighbours' counts and shares take in part of that weight."]}, "run_times": {"this_property": ["Our DFT code, r²SCAN single point with density of states (44 atoms, 36 k-points, 392-point k-mesh for the density of states): 71 s on 16 vCPUs (AMD EPYC)."]}}